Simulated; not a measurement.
{"formula": "VF4", "space_group": "C2/c", "property": "a calculation that gave no result", "of": {"calculation": "magnetocrystalline anisotropy", "settings": {"functional": "r2SCAN", "self-consistent": false}}, "method": {"name": "magnetocrystalline anisotropy, for the crystal as relaxed in r²SCAN+U+rVV10 (U = 1 eV on V)", "program": "dft"}, "notes": ["The remaining notes are on the crystal's structure and ground state.", "In our tests on five chlorides and bromides, the gap in r²SCAN with a U was up to 1.5 eV too narrow. We have tested no fluoride, whose gap may be several eV too narrow.", "r²SCAN+U+rVV10 can choose the wrong magnetic order, or give one to a crystal that really has none.", "A U can give moments to a compound with one d electron that really has none, as it does the metal SrVO₃, and VO₂, whose ions really pair."], "caution": "The crystal's structure or ground state is in some doubt; see the notes after the results.", "structure": {"cell": {"a": 9.19, "b": 5.362, "c": 5.063, "beta": 90.91}, "sites": [["V", "4e", 0, 0.1629, 0.25], ["F", "8f", 0.1005, 0.1246, 0.5818], ["F", "8f", 0.1313, 0.3512, 0.1197]], "relaxed_in": "r²SCAN+U+rVV10 (U = 1 eV on V)", "starting_structure": "a calculated one from the Materials Project"}, "ground_state": {"method": "r²SCAN+U+rVV10", "program": "dft", "energy_above_hull_meV_per_atom": 55, "magnetic_order": "ferromagnetic", "kind_of_order_is_decided_in_this_method": false}, "notes_on_the_results": {"notes": ["The anisotropy is not settled, since second variation couldn't be solved, and self-consistent runs alone aren't made for an order of so low a symmetry. The finest k-mesh has 135 points, with a smearing of 0.05 eV.", "The remaining notes are on the crystal's structure and ground state.", "The crystal lies 55 meV per atom above another structure of this formula, a measured one (COD 1539645) in space group P2_1/c.", "The magnetic order is undecided, since the lowest states are too close to rank with confidence."]}, "run_times": {"this_calculation": ["r²SCAN single point with force-theorem magnetic anisotropy, stopped by an error (10 atoms, 84 k-points, spin-polarised): 15 s on 16 vCPUs (Intel Xeon).", "r²SCAN single point, 2 runs (10 atoms, spin-polarised): 24 s (84 k-points) and 27 s (135 k-points) on 4 vCPUs (Intel Xeon).", "pymatgen, Ewald sums of magnetic dipoles: 1 s on 4 vCPUs (AMD EPYC).", "Together these used 7.5 vCPU-minutes."]}}